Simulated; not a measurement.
{"formula": "In3GaSb4", "space_group": "P-43m", "property": "thermal expansion", "method": {"name": "the quasi-harmonic approximation to first order (Grüneisen's relation), by finite displacements in r²SCAN+rVV10", "program": "The DFT code for the forces and stresses, with our own scripts for the phonons and their sums", "known_error": "In our test of r²SCAN on 31 insulators without moments, mostly simple and all bonded in three dimensions, the mean coefficient near 300 K was typically 9% from the measured one, and nine in ten were within 20%."}, "notes": ["The phonons are frozen waves at 5 special wavevectors, in supercells of up to 32 atoms, with the crystal pulled and pushed by up to 0.8%.", "The modes and the stiffness are kept as at 0 K, so above 300 K a real crystal's coefficient usually rises further than these do.", "The full quasi-harmonic approximation, which lets the crystal soften as it swells and here, as a simplification, takes each frequency as a straight line in the strain, is no surer than the first order.", "The listed modes are at the volume of 0 K, and their Grüneisen parameters are for pressure from all sides. A single mode's is less sure than a group's, above all at a low frequency.", "Left out are defects, melting and other changes of phase, and any anharmonicity beyond the modes' shift with strain.", "A mean coefficient is over the directions, and at one temperature unless a range is named. The bulk moduli are Reuss's bound. Those at 0 and 300 K are the static lattice's at those temperatures' volumes, so they have only the softening that comes from swelling. The modes are grouped by frequency, and their Grüneisen parameters are weighted by heat capacity. Those, the thermal pressures and any compliances are at the volume of 0 K with zero-point motion, and the mean coefficient is the thermal pressure over three times the modulus there.", "Wavevectors q are in the reciprocal axes of the conventional cell.", "The values leave out spin–orbit coupling.", "The remaining notes are on the crystal's structure and ground state.", "With spin–orbit coupling a gap in r²SCAN+rVV10 is usually too narrow, so it needn't be nearer the real one than the gap without."], "caution": "The crystal's structure or ground state is in some doubt; see the notes after the results.", "structure": {"cell": {"a": 6.418}, "sites": [["In", "3c", 0, 0.5, 0.5], ["Ga", "1a", 0, 0, 0], ["Sb", "4e", 0.2409, 0.2409, 0.2409]], "relaxed_in": "r²SCAN+rVV10", "starting_structure": "an ordered model of a disordered alloy, made by putting other elements into a structure from the Materials Project or the Crystallography Open Database and relaxing it with the learned potential PET-OMat"}, "values": {"mean_linear_expansion_at_300_K_1e-6_per_K": 5.8, "mean_linear_expansion_by_temperature_1e-6_per_K": {"100 K": 3.3, "200 K": 5.3, "300 K": 5.8, "400 K": 6.0, "500 K": 6.1, "700 K": 6.1, "1000 K": 6.2, "1300 K": 6.2}, "mean_linear_expansion_from_300_to_1000_K_1e-6_per_K": 6.1, "fully_quasi_harmonic_expansion_at_300_K_1e-6_per_K": 6.0, "mean_gruneisen_parameter_at_300_K": 0.68, "mean_frequency_by_third_of_the_modes_cm-1": {"lowest": 48, "middle": 138, "highest": 186}, "gruneisen_parameter_by_third_of_the_modes": {"lowest": -0.7, "middle": 1.2, "highest": 1.5}, "part_of_mean_expansion_by_third_of_the_modes_1e-6_per_K": {"lowest": -1.9, "middle": 3.5, "highest": 4.2}, "thermal_pressure_at_300_K_MPa_per_K": 0.82, "zero_point_swelling_percent_of_volume": 0.27, "volume_at_300_K_Å3_per_atom": 33.24, "density_at_300_K_g_per_cm3": 5.63, "static_bulk_modulus_GPa": 48, "bulk_modulus_at_0_K_GPa": 47, "bulk_modulus_at_300_K_GPa": 47, "heat_capacity_at_constant_pressure_at_300_K_J_per_K_mol_atoms": 24.2, "specific_heat_at_300_K_J_per_g_K": 0.214, "calculated_wavevectors": [{"at": "q = (1/4, 0, 0)", "percent_of_zone": 12.5, "modes_as_cm-1_and_gruneisen_parameter": [[27, 0.0], [27, 0.0], [43, -2.0], [43, -2.0], [45, 1.3], [48, -1.2], [53, -1.1], [55, -1.1], [55, -1.1], [125, 1.3], [139, 1.4], [141, 1.3], [152, 1.2], [152, 1.2], [174, 1.26], [175, 1.5], [175, 1.5], [178, 1.61], [178, 1.61], [182, 1.44], [183, 1.57], [193, 1.65], [193, 1.65], [205, 1.43]]}, {"at": "q = (1/4, 1/4, 0)", "percent_of_zone": 25.0, "modes_as_cm-1_and_gruneisen_parameter": [[28, -0.4], [39, 0.1], [44, -1.8], [49, -1.0], [50, -0.9], [53, -0.8], [56, -0.8], [62, 0.3], [67, 0.4], [119, 1.3], [122, 1.2], [136, 1.3], [149, 1.3], [162, 1.4], [167, 1.3], [174, 1.5], [175, 1.49], [178, 1.57], [182, 1.5], [182, 1.39], [184, 1.53], [192, 1.69], [194, 1.65], [202, 1.5]]}, {"at": "q = (1/2, 1/4, 0)", "percent_of_zone": 25.0, "modes_as_cm-1_and_gruneisen_parameter": [[42, -0.5], [43, -0.5], [49, -0.4], [49, -0.6], [52, -0.4], [55, -0.4], [64, -0.2], [66, -0.3], [89, 1.2], [95, 1.2], [122, 1.2], [125, 1.2], [151, 1.4], [153, 1.4], [172, 1.43], [173, 1.46], [174, 1.48], [178, 1.52], [181, 1.32], [184, 1.46], [185, 1.5], [192, 1.73], [192, 1.7], [202, 1.51]]}, {"at": "q = (1/2, 1/4, 1/4)", "percent_of_zone": 25.0, "modes_as_cm-1_and_gruneisen_parameter": [[36, -1.5], [39, -1.2], [46, -0.6], [46, -0.3], [47, -0.9], [51, -0.4], [58, -0.2], [62, -0.2], [102, 1.0], [107, 1.0], [121, 1.0], [125, 1.0], [156, 1.6], [157, 1.5], [173, 1.47], [173, 1.41], [175, 1.46], [178, 1.35], [178, 1.52], [183, 1.43], [184, 1.52], [193, 1.68], [194, 1.66], [201, 1.54]]}, {"at": "q = (1/2, 1/2, 1/4)", "percent_of_zone": 12.5, "modes_as_cm-1_and_gruneisen_parameter": [[38, -1.5], [38, -1.3], [40, -1.3], [40, -1.3], [47, -0.5], [50, -0.4], [50, -0.4], [52, -0.4], [113, 0.8], [122, 0.9], [122, 0.9], [124, 0.9], [160, 1.6], [165, 1.5], [168, 1.5], [168, 1.5], [174, 1.41], [179, 1.47], [180, 1.42], [183, 1.47], [183, 1.47], [194, 1.66], [194, 1.66], [201, 1.57]]}]}, "ground_state": {"method": "r²SCAN+rVV10", "program": "dft", "energy_above_hull_meV_per_atom": 12, "magnetic_order": "none"}, "notes_on_the_results": {"notes": ["As a check, a set that samples the zone more coarsely (2 special wavevectors, in supercells of up to 32 atoms) gives a mean coefficient of 5.8 × 10⁻⁶/K and a mean Grüneisen parameter of 0.68. Both sets were chosen by the learned potentials PET-OMAD and PET-MAD, which give 6.3 and 4.3 × 10⁻⁶/K for the mean coefficient, on structures that the potentials relaxed and DFT didn't.", "In the coarser set of wavevectors, the Grüneisen parameters of the groups of modes differ by up to 0.01, and their mean frequencies by up to 1%.", "Modes with a negative Grüneisen parameter, which stiffen as the crystal swells, take 2.0 × 10⁻⁶/K from the mean coefficient, which is 26% of what the rest adds. In the coarser set that share is 26%. They lie at 46 cm⁻¹ on average, with 47% of their kinetic energy on Sb.", "In DFT the crystal has no imaginary mode at the wavevectors that were calculated for these numbers, near the volume that zero-point motion gives it. The electrons are smeared by 0.25 eV, which can hide an instability that comes from states near the Fermi level. The crystal is stable throughout the zone in the learned potentials PET-OMAD, PET-MAD and PET-OMat, on structures that the potentials relaxed and DFT didn't.", "A separate calculation of its harmonic spectrum, by frozen waves, found no imaginary mode at its own wavevectors.", "The remaining notes are on the crystal's structure and ground state.", "Another structure of this formula, one from Alexandria in space group I-42m, lies 7 meV per atom below the crystal.", "In r²SCAN+rVV10, a gap as narrow as this crystal's is often half the real one, or less."]}, "run_times": {"this_property": ["The learned potential PET-OMAD, relaxation, and quasi-harmonic phonons in supercells (8-atom unit cell): 50 s on 4 vCPUs (Intel Xeon).", "The learned potential PET-MAD, relaxation, and quasi-harmonic phonons in supercells (8-atom unit cell): 71 s on 4 vCPUs (Intel Xeon).", "The learned potential PET-OMat, relaxation, and quasi-harmonic phonons in supercells (8-atom unit cell): 52 s on 4 vCPUs (Intel Xeon).", "r²SCAN+rVV10 single point, 8 runs (8 atoms, 500 k-points): 26 to 37 s each on 4 vCPUs (AMD EPYC), summing to 4.2 min.", "r²SCAN+rVV10 single point, 58 runs (32 atoms): from 33 s (24 k-points) to 92 s (36 k-points) on 16 vCPUs, summing to 50 min.", "Together these used 14 vCPU-hours."]}}